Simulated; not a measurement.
{"step": "CH3NH* → CH2NH* + H*", "face": "W(110)", "about": "Part of a network of reactions for the thermal atomic layer deposition of W on itself. The slab was cut from the crystal at rev-vdW-DF2's lattice (a = 3.172 Å), and is 6.7 Å thick, with its lowest 50% of atoms held. In rev-vdW-DF2's tests of this slab with Cl, CO and an adatom, a finer k-mesh than the energies' moved an energy of adsorption by up to 0.04 eV (2.1%), a wider cell (where the site was the same) by 0.010 eV (0.5%), and more held layers by 0.02 eV (0.8%), where the percentages are of those energies' mean size.", "method": "Plane-wave PAW DFT in our DFT code. rev-vdW-DF2 made the structures and vibrations, from starts that learned potentials proposed, and r²SCAN+rVV10, optB88-vdW and RPBE are single points on those structures. optB88-vdW is close kin to rev-vdW-DF2, so their agreement shows little, and RPBE has no dispersion, so it binds large fragments too weakly. A star marks what is adsorbed. Each fragment is alone in its cell on a clean face, where a film that grows is crowded and rough. Energies are electronic, with no zero-point energy unless they say so. The slab is W64, with its lowest 32 atoms held, in a cell of 1.14 nm² by 22.5 Å, with a dipole correction. Its k-mesh is 3×3 for structures and 3×3 for energies, which are extrapolated from a Gaussian smearing of 0.2 eV. Each energy had a search for lower electronic states. rev-vdW-DF2's also tested for a magnet, and the other methods have spin only where it found one. Wavenumbers are with the slab held still, so by the reduced mass the stretch of a bond to one of its atoms is too low, by up to about half where that atom is much the lighter. Reactants and products are each at their lowest found, and apart, from runs that aren't among those timed here. Atoms count as bonded within 1.22 times the sum of their covalent radii plus 0.1 Å, and hollows of different stacking aren't told apart.", "search": "The learned potential PET-MAD began 18 scans and 40 guesses with the bonds half made, and refined the lowest, which it also tried at 24 other places. Another learned potential climbed from 32 copies of the lowest tops. DFT tried 3 of the lowest paths, and a lower one may exist. Moves between sites and conformers are taken to be faster than the step. One calculator jumped between all these structures, which is the likely cause of any warning on its trajectory's energy.", "known_errors": ["Against 15 barriers of small molecules on Ru, Rh, Ir and NiAl, derived from measurements (three are those of functionals that match molecular beams, one of them RPBE), the mean absolute error was 0.41 eV (46% of the mean size) in rev-vdW-DF2, 0.50 (55%) in r²SCAN+rVV10, 0.35 (39%) in optB88-vdW and 0.16 (18%) in RPBE. On average rev-vdW-DF2 put the 7 from the gas 0.56 eV (77%) too low, the 5 splittings on the surface 0.29 eV (31%) too low and the 3 recombinations 0.28 eV (22%) too high. In rev-vdW-DF2, 29 differences between them of over 0.2 eV (0.87 on average) were 58% off, and 86% had the right sign. So rev-vdW-DF2 missed our pass mark (0.2 eV and 25%, with differences under 50% off and 85% right in sign). RPBE met it. Trends between faces are barely tested. No measured case had a halogen, a precursor or a large ligand, or was on Mo or a silicide.", "A random 162 steps were searched again on PET-MAD alone, about three times as hard and from another seed. In rev-vdW-DF2 its top was over 0.1 eV lower (about 14% of a typical barrier) in 24, and that much higher in 11. Only 10 of the lower ones were converged saddles that lead to the products, and those were at most 0.5 eV lower.", "As a test of the program alone, VASP made r²SCAN+rVV10 single points on the same structures for 1099 steps of smaller fragments without spin. Its barriers differed from our DFT code's by a mean 0.004 eV (0.6% of their mean size), and by at most 0.03."], "outcome": "The top is a saddle that was converged on DFT's forces, with a negative curvature along its mode. DFT relaxations from its two sides gave the structures before and after it. Those could stop at 0.05 eV/Å, so either may be a shelf and no true minimum.", "top_above_the_reactants_eV": {"rev-vdW-DF2": 0.62, "r²SCAN+rVV10": 0.6, "optB88-vdW": 0.71, "RPBE": 0.75, "range": "0.15 eV, 22% of their mean size (0.11 eV without RPBE)"}, "reaction_energy_eV": {"rev-vdW-DF2": -0.68, "r²SCAN+rVV10": -0.93, "optB88-vdW": -0.54, "RPBE": -0.5, "range": "0.43 eV, 65% of their mean size (0.39 eV without RPBE)", "signs": "agree"}, "rates": {"about": "By transition-state theory, at kT/h over the highest in free energy of the top and the two sides, with no tunnelling, diffusion or count of equivalent paths. Where two fragments meet, a constant is per site, and is to be multiplied by both coverages. The adsorbate's atoms vibrate harmonically on a rigid slab, with imaginary modes and those under 50 cm⁻¹ raised to that, which understates the entropy of what is loosely bound.", "°C": [200, 300, 400], "forward": {"rev-vdW-DF2_zero_point_change_to_the_top_eV": -0.16, "rev-vdW-DF2_prefactor_over_the_top_at_300_°C_per_s": "1.8e+12", "log10_rate_constant_per_s": {"rev-vdW-DF2": [7.3, 8.2, 8.8], "r²SCAN+rVV10": [7.5, 8.4, 9.0], "optB88-vdW": [6.3, 7.4, 8.2], "RPBE": [5.9, 7.0, 7.9], "range": [1.6, 1.4, 1.1], "range_without_RPBE": [1.2, 1.0, 0.8]}}, "backward": {"rev-vdW-DF2_zero_point_change_to_the_top_eV": 0.03, "rev-vdW-DF2_prefactor_over_the_top_at_300_°C_per_s": "1.1e+13", "log10_rate_constant_per_s": {"rev-vdW-DF2": [-1.2, 1.3, 3.1], "r²SCAN+rVV10": [-3.6, -0.6, 1.4], "optB88-vdW": [-0.6, 1.8, 3.5], "RPBE": [-0.7, 1.8, 3.5], "range": [3.0, 2.4, 2.1], "range_without_RPBE": [3.0, 2.4, 2.1]}}}, "in_rev-vdW-DF2": {"apart": {"CH3NH*": "N to 2 W", "CH2NH*": "C to 3 W; H to 1 W; N to 2 W", "H*": "H to 3 W"}, "along_the_path": {"before": {"eV_against_the_top_on_the_structures_mesh": -0.62, "parting_C1–H4_Å": 1.11, "bonded": "N to 2 W"}, "top": {"eV_against_the_top_on_the_structures_mesh": 0.0, "parting_C1–H4_Å": 1.5, "bonded": "C to 1 W; H to 1 W; N to 2 W"}, "after": {"eV_against_the_top_on_the_structures_mesh": -1.19, "parting_C1–H4_Å": 3.12, "bonded": "C to 2 W; H to 3 W; N to 2 W"}}, "at_the_top": {"bonds_to_the_slab_Å": {"C1–W(s)": [2.39], "H4–W(s)": [1.83], "N5–W(s)": [2.16, 2.2]}, "own_bonds_Å": {"C1–H2": 1.1, "C1–H3": 1.1, "C1–N5": 1.47, "N5–H6": 1.03}, "bader_charge_e": -0.79, "bader_charges_e": {"C1": 0.1, "H2": 0.04, "H3": 0.03, "H4": -0.14, "N5": -1.18, "H6": 0.36}, "work_function_eV": {"clean": 5.02, "with_it": 4.52}, "d_band_centre_of_the_bonded_atoms_when_clean_eV": 0.0, "largest_move_of_a_slab_atom_Å": 0.1, "wavenumbers_cm-1": "1091i 195 211 333 404 460 594 686 742 978 1087 1114 1245 1407 1731 2909 2955 3299", "structure_Å": "C1 0.00 0.00 2.24; H2 0.89 -0.54 2.60; H3 -0.74 0.04 3.06; H4 -1.15 -0.65 1.52; N5 0.25 1.34 1.71; H6 0.20 2.07 2.44; W(s) -0.10 -0.98 0.06; W(s) 1.71 1.64 0.09; W(s) -1.04 1.77 0.04"}}, "run_times": ["a search for a fragment's poses with the learned potential PET-MAD (70 atoms): 90 s on 16 vCPUs (AMD EPYC).", "a search for a step's saddles with the learned potential PET-MAD (70 atoms): 814 s on 16 vCPUs (Intel Xeon).", "rev-vdW-DF2 search for a saddle and its ends in our DFT code, with the learned potential PET-MAD choosing the steps (70 atoms): 2,173 s on 16 vCPUs (AMD EPYC).", "rev-vdW-DF2 relaxation of a slab in our DFT code (64 atoms): 78 s on 16 vCPUs (Intel Xeon).", "rev-vdW-DF2 single point on a slab in our DFT code, with a search for lower electronic states, 3 runs (64 to 70 atoms): 35 to 426 s each on 16 vCPUs (AMD EPYC, Intel Xeon).", "r²SCAN+rVV10 single point on a slab in our DFT code, with a search for lower electronic states, 2 runs (64 to 70 atoms): 168 to 196 s each on 16 vCPUs (AMD EPYC, Intel Xeon).", "optB88-vdW single point on a slab in our DFT code, with a search for lower electronic states, 2 runs (64 to 70 atoms): 75 to 152 s each on 16 vCPUs (AMD EPYC, Intel Xeon).", "RPBE single point on a slab in our DFT code, with a search for lower electronic states, 2 runs (64 to 70 atoms): 36 to 50 s each on 16 vCPUs (AMD EPYC, Intel Xeon).", "searches for saddles and their ends with a learned potential, and not DFT (70 atoms): 15 s on one shared H100.", "rev-vdW-DF2 force constants of an adsorbate by finite differences in our DFT code (70 atoms): 1,281 s on 16 vCPUs (Intel Xeon)."]}